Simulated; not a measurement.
{"formula": "SrSn2Se4", "space_group": "Fdd2", "property": "relaxed structure and ground state", "method": {"name": "rev-vdW-DF2", "program": "VASP 6.6.1", "in_general": "The crystal is relaxed with density functional theory in VASP, a plane-wave PAW code, using rev-vdW-DF2, a nonlocal van der Waals functional, with spin. DFT starts from a learned potential's guess (PET-MAD or PET-OMat) where that lies near the starting structure, and from the starting structure too where the guess goes far. A few collinear magnetic orders are tried wherever a moment survives, and the relaxation keeps the starting symmetry unless such an order lowers it. All this is at 0 K, for perfectly ordered crystals, without zero-point energy, spin–orbit coupling or a Hubbard U. VASP gives the energies, forces and stresses, and our own optimiser moves the atoms and the cell, with the stress corrected for the finite cutoff."}, "structure": {"cell": {"a": 21.08, "b": 21.24, "c": 14.966}, "sites": [["Sr", "8a", 0, 0, 0], ["Sr", "8a", 0, 0, 0.4783], ["Sr", "16b", 0.0036, 0.2464, 0.9907], ["Sn", "16b", 0.0583, 0.1257, 0.195], ["Sn", "16b", 0.0841, 0.3773, 0.2695], ["Sn", "16b", 0.107, 0.3745, 0.772], ["Sn", "16b", 0.1121, 0.1248, 0.7514], ["Se", "16b", 0.0388, 0.3744, 0.5905], ["Se", "16b", 0.0266, 0.1218, 0.8739], ["Se", "16b", 0.0152, 0.1273, 0.3552], ["Se", "16b", 0.028, 0.376, 0.0762], ["Se", "16b", 0.1089, 0.2249, 0.6535], ["Se", "16b", 0.1089, 0.0266, 0.6498], ["Se", "16b", 0.1184, 0.2236, 0.1405], ["Se", "16b", 0.119, 0.0279, 0.1404]], "relaxed_in": "rev-vdW-DF2", "starting_structure": "a measured one from the Crystallography Open Database", "before_relaxation": {"space_group": "Fdd2", "cell": {"a": 21.892, "b": 21.893, "c": 13.547}, "sites": [["Sr", "8a", 0, 0, 0], ["Sr", "8a", 0, 0, 0.4948], ["Sr", "16b", 0.0018, 0.2473, 0.9958], ["Sn", "16b", 0.0683, 0.1254, 0.2067], ["Sn", "16b", 0.0741, 0.3748, 0.2785], ["Sn", "16b", 0.1127, 0.3761, 0.7489], ["Sn", "16b", 0.114, 0.1246, 0.7488], ["Se", "16b", 0.0317, 0.3755, 0.6107], ["Se", "16b", 0.0337, 0.1231, 0.8794], ["Se", "16b", 0.0359, 0.127, 0.3844], ["Se", "16b", 0.0369, 0.3743, 0.0979], ["Se", "16b", 0.1205, 0.2153, 0.6332], ["Se", "16b", 0.121, 0.0355, 0.6299], ["Se", "16b", 0.1222, 0.2156, 0.1301], ["Se", "16b", 0.1227, 0.034, 0.1329]]}}, "values": {"volume_Å3_per_atom": 29.91, "density_g_per_cm3": 5.08, "formation_energy_eV_per_atom": -0.85, "band_gap_eV": 1.12, "least_direct_gap_eV": 1.14, "magnetic_order": "none"}, "measured": ["The calculation began from the structure of COD 4000406 (Assoud et al., Chemistry of Materials, 2004, doi:10.1021/cm0499242)."], "notes_on_the_results": {"notes": ["Relaxed SrSn₂Se₄: space group Fdd2, 56 atoms in the primitive cell, 29.91 Å³ per atom, 5.08 g/cm³", "Neighbours: Sr1 and Sr3 have 8 Se at 3.08 to 3.45 Å [distorted SrSe₈ triangular dodecahedron]. Sr2 has 8 Se at 3.07 to 3.49 Å. Sn1 and Sn4 have 4 Se at 2.56 to 2.58 Å [SnSe₄ tetrahedron, angles 102 to 119°]. Sn2 and Sn3 have 4 Se at 2.81 to 3.12 Å [SnSe₄, with angles of 86 to 135°; more Se from 3.64 Å]. Se1, Se4, Se7 and Se8 have 2 Sn (1 at 2.57 to 2.58 and 1 at 2.91 to 3.12 Å) and 2 Sr at 3.07 to 3.33 Å. Se2 and Se3 have 2 Sn at 2.56 to 2.86 Å (85 to 101° apart) and 2 Sr at 3.21 to 3.39 Å. Se5 and Se6 have 2 Sn (1 at 2.58 and 1 at 2.91 to 2.99 Å) and 2 Sr at 3.22 to 3.49 Å. The shortest Sn–Sn distance is 3.47 Å and Sr–Sn 3.93 Å.", "DFT ends in this structure both from the starting structure and from a learned potential's guess.", "Formation energy: −0.850 eV per atom, from fcc Sr (space group Fm-3m), grey Sn (space group Fd-3m) and trigonal Se (space group P3_121).", "Magnetism: no moments survive from a start with parallel spins.", "Band gap (rev-vdW-DF2): 1.12 eV, indirect, from a point near k = (0.22, 0, 0.39) to a point near k = (0, 0, 0.39). At their nearest, the two edges' k-points lie 0.07 Å⁻¹ apart. The least direct gap is 1.14 eV, at a point near k = (0.17, 0, 0.36). Here k is in the reciprocal axes of the conventional cell."]}, "run_times": {"this_calculation": ["The learned potential PET-MAD, first guess at the structure, which DFT may not use (56 atoms): 29 s on 4 vCPUs (AMD EPYC).", "VASP, rev-vdW-DF2 single point, 3 runs (56 atoms): from 12 min to 40 min (both of those: 4 k-points, spin-polarised, light settings) on 32 vCPUs (AMD EPYC), summing to 79 min.", "The learned potential PET-OMat, finite-difference Hessian to precondition DFT's relaxation, 3 runs (56 atoms): 17 to 19 s each on 4 vCPUs (AMD EPYC), summing to 55 s.", "VASP, rev-vdW-DF2 relaxation, 3 runs (56 atoms, 4 k-points): from 80 min (7 steps) to 2.2 h (19 steps) on 32 vCPUs (AMD EPYC), summing to 5.6 h.", "VASP, rev-vdW-DF2 single point with band energies (56 atoms, 2×2×2 k-mesh, bands at 46 k-points): 1.8 h on 32 vCPUs (Intel Xeon).", "Together these used 277 vCPU-hours."]}}